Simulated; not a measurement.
{"formula": "Cs2Mg2Te2Se", "space_group": "C2/m", "property": "Bader charges", "method": {"name": "r²SCAN+rVV10, with Bader's analysis of the density", "program": "our DFT code", "known_error": "In our tests on over 100 crystals, our DFT code's and VASP's mean charges of an element differed by 0.01 e in the median, and by about 0.3 e at most, in perchlorates, where our DFT code's match a calculation with all the electrons."}, "notes": ["A Bader charge is not an oxidation state: in a salt it's usually smaller, and in an alloy it also counts how the atoms share the space.", "Our own script averages the atoms' charges, and gives any maximum of the density on a bond between two like atoms of a non-metal or metalloid to those atoms.", "The values leave out spin–orbit coupling.", "The remaining notes are on the crystal's structure and ground state.", "The gap in r²SCAN+rVV10 is typically 20 to 30% too narrow, by our tests."], "structure": {"cell": {"a": 14.62, "b": 4.616, "c": 9.047, "beta": 121.39}, "sites": [["Cs", "4i", 0.4384, 0, 0.665], ["Mg", "4i", 0.187, 0, 0.0647], ["Te", "4i", 0.1933, 0, 0.7543], ["Se", "2a", 0, 0, 0]], "relaxed_in": "r²SCAN+rVV10", "starting_structure": "a calculated one from the Alexandria database"}, "values": {"mean_charges_e": {"Cs": 0.77, "Mg": 1.62, "Te": -1.6, "Se": -1.59}, "mean_basin_volumes_Å3": {"Cs": 40.3, "Mg": 7.2, "Te": 59.3, "Se": 45.1}}, "ground_state": {"method": "r²SCAN+rVV10", "program": "our DFT code", "energy_above_hull_meV_per_atom": 18, "magnetic_order": "none"}, "run_times": {"this_property": ["Our DFT code, r²SCAN+rVV10 single point with Bader charges (7 atoms, 144 k-points): 40 s on 4 vCPUs (Intel Xeon)."]}}